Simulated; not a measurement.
{"material": "amorphous Mg₀.₅Zn₀.₅O₀.₇₃N₀.₁₈ on 4H-SiC", "family": "amorphous insulators on GaN and silicon carbide", "design": {"channel": "4H-SiC", "host": "Mg", "guest": "Zn", "share": 0.5, "nitrogen": 0.2}, "what": "one cell of amorphous Mg₀.₅Zn₀.₅O₀.₇₃N₀.₁₈", "formula": "Mg37Zn37N14O53", "method": "Quenched from the melt with the learned potential PET-MAD, which also gave the vibrations, and relaxed with its cell in r²SCAN (our DFT code). The gap with vibrations is from one snapshot, so its difference from the gap at rest is noisy. A gap is at Γ. It passes over one filled level for every 20 anions, and up to as many empty ones that are spread over fewer than ten atoms. The optical permittivity is from r²SCAN in VASP.", "check_against_measurements": {"summary": "Barriers for holes were compared with 18 photoemission values from three groups, mostly of simple oxides on GaN. A change of insulator within one group's values was 0.63 eV off, against 1.03 eV for predicting no change, but among the metal oxides alone it was hardly better than predicting no change. Barriers for electrons failed the same check (1.6 eV off, no better than no change), and oxynitrides, the interface's own dipole and the other properties are unchecked.", "properties": {"barrier for holes": {"bar": "missed, with an error in a change of 0.63 eV, where 0.5 was allowed and predicting no change gives 1.03", "least_change_taken_as_resolved": "0.65 eV"}}, "failed": {"barrier for electrons": "an error in a change of 1.63 eV, against a bar of 0.50 and 1.60 for predicting no change"}}, "known_limit": "Against 12 measured cases on GaN and SiC, ten of this method's conduction edges were within about 0.8 eV, as often high as low. MgO's was about 3 eV too low, and that of an oxide of Al and Ti 1.5 eV too high. So a change in the barrier for electrons between insulators was no better than predicting none.", "caveats": ["By our own rule, a cell is partly crystallised if its cations' strongest Bragg peak is over half a perfect crystal's. Glassy ones have 0.15 to 0.4 of it, and some lie between.", "The hybrid's gaps of these glasses can miss those of real films by about 2 eV either way. Silica's is 9.9 eV against a measured 8.9 (Afanas'ev and Stesmans, 2000), and MgO's barriers on GaN are 2.3 eV for holes and 0.1 for electrons, against a measured 1.2 and 2.8 (Supardan and colleagues, 2019)."], "quench_ps": 14.4, "partly_crystallised": false, "density_g_cm3": 4.093, "optical_permittivity_zz": 4.036, "gap_ev": {"r2scan": 1.192, "hse06": 2.087, "dielectric_dependent_pbe0": 2.783, "dielectric_dependent_pbe0_with_vibrations": 2.789}, "cations": {"Mg": {"anions_around": 4.351, "median_bond_angstrom": 2.022}, "Zn": {"anions_around": 3.459, "median_bond_angstrom": 1.976}}, "largest_force_left_ev_angstrom": 0.056, "structure_from_learned_potential": {"lattice_angstrom": [[12.099, 0.0, 0.0], [0.0, 12.099, 0.0], [0.0, 0.0, 12.099]], "sites_fractional": [["Zn", 0.7163, 0.9371, 0.2253], ["Zn", 0.7418, 0.0525, 0.4047], ["Mg", 0.0329, 0.781, 0.9222], ["Mg", 0.0106, 0.2553, 0.4348], ["O", 0.119, 0.2027, 0.7547], ["O", 0.3346, 0.8399, 0.7871], ["Mg", 0.2438, 0.2997, 0.3927], ["Mg", 0.9877, 0.4281, 0.221], ["Zn", 0.3979, 0.9329, 0.1444], ["Zn", 0.1607, 0.3239, 0.0087], ["Mg", 0.7148, 0.5012, 0.1862], ["O", 0.5246, 0.7477, 0.3777], ["Zn", 0.6444, 0.0372, 0.6512], ["O", 0.2764, 0.7184, 0.3604], ["O", 0.8864, 0.688, 0.9595], ["O", 0.2444, 0.8931, 0.0695], ["N", 0.3711, 0.9762, 0.3048], ["O", 0.7356, 0.3907, 0.9391], ["Mg", 0.8904, 0.593, 0.3675], ["O", 0.1083, 0.7112, 0.0621], ["Zn", 0.3578, 0.3033, 0.1679], ["O", 0.6216, 0.5922, 0.9956], ["Zn", 0.5117, 0.6651, 0.5188], ["Mg", 0.3188, 0.5158, 0.0084], ["Mg", 0.4802, 0.8082, 0.719], ["N", 0.6136, 0.0121, 0.3229], ["Mg", 0.6661, 0.485, 0.4831], ["Zn", 0.9181, 0.6569, 0.7916], ["N", 0.6296, 0.3175, 0.396], ["Zn", 0.4559, 0.4963, 0.1882], ["O", 0.8629, 0.3009, 0.7346], ["O", 0.8396, 0.197, 0.0627], ["Zn", 0.5123, 0.9002, 0.366], ["Mg", 0.7065, 0.6114, 0.6851], ["O", 0.3415, 0.404, 0.2993], ["Mg", 0.2889, 0.7277, 0.0707], ["Mg", 0.2834, 0.6956, 0.5283], ["Zn", 0.8338, 0.7221, 0.5368], ["Mg", 0.9818, 0.2479, 0.8221], ["O", 0.9331, 0.0958, 0.8652], ["Mg", 0.3861, 0.2021, 0.5899], ["Mg", 0.1426, 0.3276, 0.6466], ["O", 0.7581, 0.5077, 0.3408], ["O", 0.4043, 0.7952, 0.5759], ["Mg", 0.4143, 0.6909, 0.2734], ["Zn", 0.6407, 0.2246, 0.5255], ["O", 0.0963, 0.8647, 0.2931], ["Mg", 0.8925, 0.4414, 0.632], ["Mg", 0.7436, 0.3884, 0.782], ["Mg", 0.8943, 0.1554, 0.2059], ["O", 0.6781, 0.651, 0.5206], ["N", 0.1429, 0.1635, 0.3548], ["O", 0.8209, 0.7326, 0.3376], ["Zn", 0.106, 0.5957, 0.6577], ["O", 0.3867, 0.2172, 0.425], ["N", 0.0479, 0.5634, 0.3031], ["Mg", 0.205, 0.5082, 0.2458], ["Zn", 0.0412, 0.0297, 0.3028], ["Zn", 0.5461, 0.1959, 0.7956], ["Zn", 0.7945, 0.3432, 0.373], ["O", 0.5787, 0.9363, 0.7416], ["Mg", 0.3608, 0.3648, 0.8252], ["O", 0.574, 0.5907, 0.228], ["Mg", 0.5785, 0.428, 0.9843], ["Zn", 0.6002, 0.2827, 0.2466], ["Mg", 0.481, 0.1128, 0.3149], ["O", 0.2333, 0.4288, 0.9071], ["O", 0.2751, 0.6052, 0.672], ["O", 0.1353, 0.3786, 0.1656], ["O", 0.0508, 0.4498, 0.6971], ["O", 0.8189, 0.5354, 0.7896], ["Zn", 0.897, 0.8675, 0.3573], ["O", 0.1249, 0.667, 0.5191], ["Zn", 0.8643, 0.2073, 0.6092], ["O", 0.8179, 0.7478, 0.7063], ["Mg", 0.2589, 0.6933, 0.8059], ["Zn", 0.9551, 0.0567, 0.0194], ["O", 0.353, 0.6524, 0.9313], ["N", 0.9251, 0.8543, 0.517], ["N", 0.7477, 0.0994, 0.5578], ["Zn", 0.2706, 0.0808, 0.3645], ["O", 0.4437, 0.9941, 0.9995], ["Mg", 0.087, 0.4764, 0.852], ["O", 0.7031, 0.8157, 0.1292], ["O", 0.4815, 0.1966, 0.1756], ["Zn", 0.5848, 0.9837, 0.9257], ["O", 0.9243, 0.293, 0.2846], ["N", 0.6328, 0.1419, 0.9146], ["N", 0.8636, 0.0148, 0.2978], ["O", 0.7344, 0.9201, 0.9089], ["O", 0.6958, 0.4496, 0.6387], ["O", 0.3159, 0.5878, 0.1594], ["O", 0.268, 0.2088, 0.0711], ["Zn", 0.349, 0.4811, 0.6129], ["O", 0.8825, 0.3358, 0.5049], ["Mg", 0.5075, 0.6126, 0.8727], ["O", 0.9137, 0.5721, 0.5305], ["Zn", 0.1821, 0.0656, 0.0455], ["N", 0.2863, 0.0707, 0.6294], ["Mg", 0.0692, 0.0318, 0.8039], ["Mg", 0.6699, 0.6782, 0.3481], ["Zn", 0.7787, 0.0834, 0.8817], ["O", 0.8757, 0.4975, 0.1082], ["O", 0.0837, 0.6443, 0.8209], ["O", 0.0542, 0.8725, 0.785], ["O", 0.6527, 0.364, 0.1276], ["Mg", 0.3158, 0.9277, 0.9197], ["O", 0.589, 0.7012, 0.7657], ["O", 0.9657, 0.8944, 0.0254], ["Zn", 0.1417, 0.0941, 0.582], ["O", 0.3059, 0.3356, 0.6669], ["O", 0.3955, 0.2118, 0.8629], ["Zn", 0.0624, 0.5127, 0.4629], ["Mg", 0.4637, 0.3705, 0.4147], ["O", 0.5025, 0.4514, 0.827], ["Mg", 0.7787, 0.5598, 0.9487], ["O", 0.4389, 0.7778, 0.138], ["Zn", 0.2566, 0.8705, 0.3201], ["O", 0.43, 0.4087, 0.0574], ["Mg", 0.701, 0.8265, 0.7826], ["Mg", 0.4284, 0.1583, 0.0138], ["Mg", 0.1075, 0.7122, 0.364], ["N", 0.4799, 0.5005, 0.5261], ["N", 0.9984, 0.1296, 0.5545], ["N", 0.0546, 0.0866, 0.1412], ["Zn", 0.1298, 0.2184, 0.2014], ["Mg", 0.2666, 0.1468, 0.7881], ["Zn", 0.9049, 0.0079, 0.5358], ["N", 0.5396, 0.237, 0.647], ["Zn", 0.6889, 0.2395, 0.025], ["Zn", 0.8168, 0.8308, 0.0193], ["Zn", 0.5835, 0.7132, 0.1017], ["O", 0.1321, 0.3688, 0.484], ["Mg", 0.8747, 0.3531, 0.0184], ["Zn", 0.3214, 0.923, 0.6424], ["O", 0.2058, 0.0397, 0.892], ["Zn", 0.5415, 0.4036, 0.6631], ["Mg", 0.0889, 0.8665, 0.1282], ["Zn", 0.9801, 0.6233, 0.0893], ["Zn", 0.99, 0.8424, 0.6537], ["O", 0.015, 0.3555, 0.9402]]}, "structure_after_r2scan": {"lattice_angstrom": [[11.848, 0.129, 0.076], [0.129, 12.06, -0.079], [0.076, -0.079, 12.389]], "sites_fractional": [["Zn", 0.7178, 0.9354, 0.2276], ["Zn", 0.7459, 0.0525, 0.4059], ["Mg", 0.0314, 0.7818, 0.9235], ["Mg", 0.0119, 0.2558, 0.4324], ["O", 0.1166, 0.2002, 0.7483], ["O", 0.3342, 0.8381, 0.7882], ["Mg", 0.246, 0.2994, 0.3918], ["Mg", 0.9882, 0.4318, 0.2215], ["Zn", 0.392, 0.9359, 0.1449], ["Zn", 0.1626, 0.3245, 0.0049], ["Mg", 0.7142, 0.5009, 0.1887], ["O", 0.5222, 0.7472, 0.3789], ["Zn", 0.6474, 0.0306, 0.6442], ["O", 0.2759, 0.7161, 0.3666], ["O", 0.8841, 0.6886, 0.9594], ["O", 0.2407, 0.8941, 0.0657], ["N", 0.37, 0.9747, 0.3033], ["O", 0.7385, 0.3897, 0.9399], ["Mg", 0.8888, 0.5927, 0.369], ["O", 0.1053, 0.712, 0.0627], ["Zn", 0.3566, 0.3021, 0.1657], ["O", 0.6167, 0.5928, 0.9979], ["Zn", 0.5103, 0.6677, 0.5177], ["Mg", 0.3151, 0.5164, 0.0091], ["Mg", 0.4822, 0.8062, 0.7183], ["N", 0.6152, 0.0132, 0.3264], ["Mg", 0.6692, 0.4864, 0.4871], ["Zn", 0.9187, 0.6552, 0.7944], ["N", 0.631, 0.3139, 0.3935], ["Zn", 0.4567, 0.4944, 0.1826], ["O", 0.861, 0.2997, 0.7293], ["O", 0.8392, 0.1985, 0.0672], ["Zn", 0.515, 0.8998, 0.3646], ["Mg", 0.7086, 0.6137, 0.6854], ["O", 0.3419, 0.403, 0.2965], ["Mg", 0.2874, 0.7287, 0.0722], ["Mg", 0.2831, 0.6942, 0.5311], ["Zn", 0.8326, 0.7227, 0.5361], ["Mg", 0.9784, 0.2488, 0.8202], ["O", 0.9317, 0.0991, 0.8675], ["Mg", 0.3889, 0.2041, 0.5903], ["Mg", 0.1421, 0.3275, 0.6459], ["O", 0.7533, 0.5104, 0.3413], ["O", 0.4043, 0.7922, 0.5793], ["Mg", 0.4154, 0.6891, 0.2738], ["Zn", 0.6436, 0.2235, 0.5235], ["O", 0.0943, 0.8624, 0.2917], ["Mg", 0.8888, 0.4375, 0.627], ["Mg", 0.7422, 0.3922, 0.7843], ["Mg", 0.8932, 0.1574, 0.2073], ["O", 0.6787, 0.6544, 0.5239], ["N", 0.1422, 0.1714, 0.3449], ["O", 0.8196, 0.734, 0.3332], ["Zn", 0.1082, 0.5936, 0.6606], ["O", 0.3901, 0.2216, 0.4293], ["N", 0.0497, 0.561, 0.31], ["Mg", 0.2062, 0.5081, 0.2456], ["Zn", 0.0432, 0.0335, 0.2994], ["Zn", 0.5498, 0.1936, 0.7929], ["Zn", 0.7937, 0.3417, 0.3708], ["O", 0.5818, 0.9327, 0.7323], ["Mg", 0.3639, 0.3662, 0.8225], ["O", 0.5704, 0.5926, 0.2272], ["Mg", 0.5782, 0.4284, 0.9845], ["Zn", 0.6034, 0.2799, 0.2454], ["Mg", 0.4796, 0.1154, 0.3169], ["O", 0.2337, 0.4301, 0.9059], ["O", 0.2784, 0.6069, 0.674], ["O", 0.1356, 0.3825, 0.1581], ["O", 0.0477, 0.451, 0.6985], ["O", 0.8137, 0.5392, 0.7942], ["Zn", 0.8981, 0.8673, 0.3572], ["O", 0.124, 0.6609, 0.5236], ["Zn", 0.8666, 0.2035, 0.6066], ["O", 0.8243, 0.7496, 0.705], ["Mg", 0.2585, 0.692, 0.8075], ["Zn", 0.9526, 0.0631, 0.02], ["O", 0.351, 0.6528, 0.9335], ["N", 0.9326, 0.846, 0.513], ["N", 0.7515, 0.0954, 0.5559], ["Zn", 0.2641, 0.0785, 0.3563], ["O", 0.4406, 0.994, 0.0031], ["Mg", 0.0855, 0.4753, 0.8504], ["O", 0.6986, 0.8209, 0.1253], ["O", 0.4826, 0.1944, 0.1771], ["Zn", 0.5869, 0.9837, 0.9414], ["O", 0.9262, 0.2966, 0.2829], ["N", 0.6268, 0.1427, 0.9186], ["N", 0.8676, 0.0159, 0.297], ["O", 0.7332, 0.9199, 0.9083], ["O", 0.7003, 0.4531, 0.6393], ["O", 0.314, 0.5885, 0.1584], ["O", 0.2689, 0.209, 0.0669], ["Zn", 0.3515, 0.479, 0.6123], ["O", 0.8785, 0.3319, 0.5024], ["Mg", 0.5083, 0.6132, 0.8747], ["O", 0.9075, 0.5678, 0.5276], ["Zn", 0.1819, 0.065, 0.043], ["N", 0.2932, 0.0719, 0.6347], ["Mg", 0.0678, 0.027, 0.8069], ["Mg", 0.6691, 0.6752, 0.35], ["Zn", 0.7757, 0.0825, 0.8808], ["O", 0.8758, 0.5003, 0.1105], ["O", 0.0849, 0.643, 0.8235], ["O", 0.0462, 0.8697, 0.7854], ["O", 0.6519, 0.3654, 0.1287], ["Mg", 0.3162, 0.9255, 0.9201], ["O", 0.5918, 0.7012, 0.7717], ["O", 0.9639, 0.8989, 0.0239], ["Zn", 0.1455, 0.0946, 0.5914], ["O", 0.3063, 0.338, 0.6697], ["O", 0.3952, 0.2128, 0.8612], ["Zn", 0.0632, 0.5108, 0.4653], ["Mg", 0.4654, 0.3725, 0.4129], ["O", 0.5089, 0.4508, 0.8277], ["Mg", 0.7756, 0.5618, 0.9493], ["O", 0.4337, 0.7791, 0.143], ["Zn", 0.2573, 0.8663, 0.3223], ["O", 0.4283, 0.4061, 0.0556], ["Mg", 0.7022, 0.8276, 0.7838], ["Mg", 0.432, 0.161, 0.0087], ["Mg", 0.1039, 0.7125, 0.3728], ["N", 0.4822, 0.5019, 0.5234], ["N", 0.0046, 0.1282, 0.5442], ["N", 0.0538, 0.0878, 0.1402], ["Zn", 0.13, 0.2216, 0.195], ["Mg", 0.2673, 0.1461, 0.7895], ["Zn", 0.9179, 0.002, 0.5305], ["N", 0.5444, 0.2386, 0.6482], ["Zn", 0.6873, 0.2403, 0.0248], ["Zn", 0.8154, 0.8341, 0.0196], ["Zn", 0.5809, 0.7145, 0.1033], ["O", 0.1338, 0.366, 0.4886], ["Mg", 0.8759, 0.3533, 0.0226], ["Zn", 0.323, 0.9223, 0.6459], ["O", 0.205, 0.0403, 0.8911], ["Zn", 0.5454, 0.4033, 0.6618], ["Mg", 0.0842, 0.8696, 0.1293], ["Zn", 0.9771, 0.6247, 0.0848], ["Zn", 0.981, 0.8379, 0.6562], ["O", 0.0141, 0.3549, 0.9371]]}, "run_times": ["r²SCAN and HSE06 on the channel's crystal in our DFT code (8 atoms): 8 s on 16 vCPUs (Intel Xeon).", "melt, quench and vibrations of the glass with PET-MAD, 6 runs (141 atoms): 3,472 to 3,669 s each on 4 vCPUs (AMD EPYC).", "r²SCAN relaxation of the glass in our DFT code, 6 runs (141 atoms): 331 to 997 s each on 16 vCPUs (AMD EPYC, Intel Xeon).", "levels of the glass in our DFT code, once with HSE06 and twice with dielectric-dependent PBE0, 6 runs (141 atoms): 510 to 981 s each on 16 vCPUs (AMD EPYC, Intel Xeon).", "melt and quench of the insulator on the channel with PET-MAD, 10 runs (309 atoms): 770 to 2,402 s each on 16 vCPUs (AMD EPYC, Intel Xeon).", "r²SCAN relaxation of the stack in our DFT code, 10 runs (405 atoms): 262 to 805 s each on 16 vCPUs (AMD EPYC, Intel Xeon)."]}